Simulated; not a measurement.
{"formula": "Ta3SiN4", "space_group": "Pm-3m", "property": "barrier to an atom's migration", "of": {"atom": "N", "mechanism": "interstitial", "path": "the easiest"}, "method": {"name": "a search for hops in the learned potential PET-MAD, which gave no path to be calculated in r²SCAN", "program": "UPET 0.3.1 and ASE 3.30", "known_error": "For self-interstitials in our tests, plain r²SCAN was within 0.06 eV of the measured barrier in four pure metals, and 0.8 eV above it in platinum."}, "notes": ["Within one search, any second potential only recalculates the energies, with no atom moved, and its figures aren't given here.", "The values leave out spin–orbit coupling."], "values": {"barrier_eV": null}, "structure": {"cell": {"a": 4.391}, "sites": [["Ta", "3c", 0, 0.5, 0.5], ["Si", "1a", 0, 0, 0], ["N", "1b", 0.5, 0.5, 0.5], ["N", "3d", 0.5, 0, 0]], "relaxed_in": "r²SCAN", "starting_structure": "an ordered model of a disordered alloy, made by putting other elements into a structure from the Materials Project or the Crystallography Open Database and relaxing it with the learned potential PET-OMat"}, "ground_state": {"method": "r²SCAN", "program": "dft", "energy_above_hull_meV_per_atom": 782, "magnetic_order": "none"}, "notes_on_the_results": {"notes": ["No barrier is given, since the perfect crystal is unstable in the learned potential PET-MAD: relaxed from small random shifts, its atoms end up to 0.7 Å from their sites, and its energy falls by 250 meV per atom, which is too far for the search to follow hops between those sites. That rests on structures that the potential relaxed and DFT didn't."]}, "run_times": {"this_property": ["The learned potential PET-MAD, relaxations and nudged elastic bands for an interstitial's hops, unfinished (65 atoms): 65 s on 16 vCPUs (AMD EPYC)."]}}